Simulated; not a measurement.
{"formula": "BiCuP2Se6", "space_group": "R-3", "property": "orbital make-up of the electronic states", "method": {"name": "r²SCAN+rVV10, with Löwdin's projections of the states", "program": "our DFT code", "known_error": "In our tests on 61 crystals, our DFT code and VASP agreed within 0.05 eV on a centre and 1 point on a share nine times in ten, but another choice of orbitals often changes a share by 10 to 60% of itself, and typically moves a centre by 0.1 eV, or by 0.3 for an early metal's d and 0.7 for a metal's p."}, "notes": ["Our DFT code projects the states on free atoms' orbitals, made orthogonal by Löwdin's method, and our own script averages over energy, so counts and shares are approximate.", "A shell's centre is the mean energy of the middle 80% of its filled states, over all its element's atoms, and its marks are the means around their 10% and 90% points. Its count includes its share of the bonds, so a formally empty shell has one too.", "The shares of the highest filled and the lowest empty state are means over any states that are degenerate with them. Those within 0.3 eV can differ, since a flatter band nearby can outweigh that state.", "The rest of the states lies in shells that aren't named, such as most elements' outer s, or in no orbital, as between the atoms. At the lowest empty state it is so large that the named shells are a poor description. Most metals' empty p shells aren't projected on, so their neighbours' counts and shares take in part of that weight.", "These states are calculated without spin–orbit coupling, which would split Bi 6p and Se 4p.", "The remaining notes are on the crystal's structure and ground state.", "r²SCAN+rVV10 puts Cu's and Ag's filled d levels too high, so such a compound's gap is typically 0.6 to 1.1 eV too narrow, and can close.", "With spin–orbit coupling a gap in r²SCAN+rVV10 is usually too narrow, so it needn't be nearer the real one than the gap without."], "caution": "The crystal's structure or ground state is in some doubt; see the notes after the results.", "values": {"filled_shells": {"Bi 6s": {"electrons_per_atom": 2.0, "centre_eV": -10.44, "lower_mark_eV": -13.3, "upper_mark_eV": -3.7}, "Bi 6p": {"electrons_per_atom": 2.3, "centre_eV": null, "lower_mark_eV": null, "upper_mark_eV": -1.8}, "Cu 3d": {"electrons_per_atom": 9.8, "centre_eV": -1.58, "lower_mark_eV": -3.0, "upper_mark_eV": -0.6}, "P 3p": {"electrons_per_atom": 3.0, "centre_eV": null, "lower_mark_eV": null, "upper_mark_eV": -2.7}, "Se 4p": {"electrons_per_atom": 4.4, "centre_eV": -2.81, "lower_mark_eV": -6.4, "upper_mark_eV": -0.7}}, "shares_within_0.3_eV_of_the_valence_band_top_percent": {"Se 4p": 65, "Cu 3d": 26, "Bi 6s": 3, "P 3p": 1, "Bi 6p": 1, "the rest": 3}, "shares_within_0.3_eV_of_the_conduction_band_bottom_percent": {"Se 4p": 40, "Bi 6p": 19, "P 3p": 2, "Cu 3d": 1, "the rest": 38}, "shares_of_the_highest_filled_state_percent": {"Se 4p": 73, "Cu 3d": 18, "Bi 6s": 5, "P 3p": 1, "the rest": 3}, "shares_of_the_lowest_empty_state_percent": {"Se 4p": 34, "Bi 6p": 22, "P 3p": 1, "the rest": 42}}, "structure": {"cell": {"a": 6.566, "c": 80.957}, "sites": [["Bi", "6c", 0, 0, 0.0454], ["Bi", "6c", 0, 0, 0.2047], ["Cu", "6c", 0, 0, 0.3585], ["Cu", "6c", 0, 0, 0.4423], ["P", "6c", 0, 0, 0.1117], ["P", "6c", 0, 0, 0.1397], ["P", "6c", 0, 0, 0.2769], ["P", "6c", 0, 0, 0.3049], ["Se", "18f", 0.0198, 0.3405, 0.7695], ["Se", "18f", 0.0088, 0.3833, 0.1864], ["Se", "18f", 0.0156, 0.3278, 0.6861], ["Se", "18f", 0.0119, 0.6233, 0.0634]], "relaxed_in": "r²SCAN+rVV10", "starting_structure": "a measured one from the Crystallography Open Database"}, "ground_state": {"method": "r²SCAN+rVV10", "program": "our DFT code", "energy_above_hull_meV_per_atom": 6, "magnetic_order": "none"}, "notes_on_the_results": {"notes": ["Part of Bi 6p lies far down, among the s bands, which pull its lower mark down to −10.4 eV, and can pull its centre too, which comes out at −3.94 eV, so neither is given as a value.", "Part of P 3p lies far down, among the s bands, which pull its lower mark down to −13.6 eV, and can pull its centre too, which comes out at −6.68 eV, so neither is given as a value.", "Energies are from the valence-band top, and states are counted down to −12 eV, or −17 for Bi 6s, Bi 6p, P 3p and Se 4p. A shell may have gaps between its marks, so its centre is a mean and needn't be a level. Weight in a distant band can pull a mark far out, and the centre too.", "The remaining notes are on the crystal's structure and ground state.", "The crystal's relaxation moved far from the starting structure.", "The ground state's band edges weren't searched for again with spin–orbit coupling, so its gap with that may be too wide."]}, "run_times": {"this_property": ["Our DFT code, r²SCAN+rVV10 single point with density of states (40 atoms, 5×5×5 k-mesh, 10×10×10 k-mesh for the density of states): 9.2 min on 16 vCPUs (AMD EPYC)."]}}